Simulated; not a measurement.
{"formula": "Cs2LiScCl6", "space_group": "R-3m", "property": "point defect", "of": {"defect": "Cs vacancy", "site": ["Cs", "6c", 0, 0, 0.2893]}, "method": {"name": "r²SCAN+rVV10 supercell at one k-point, searched from several starting structures in PBEsol, corrected for its size, and set against HSE06's band edges", "program": "VASP 6.6.1, with our DFT code for the band edges and the permittivity, and pydefect 0.10.1 for the correction", "known_error": "This sort of defect wasn't checked systematically, but donors' levels deeper than 0.1 eV were 0.4 eV from measured ones on average, and anion vacancies' 0.6 eV, and localised holes were up to 0.8 eV too deep; formation energies were 0.5 eV off for Schottky and Frenkel pairs, nearly all in halides, and a like calculation of neutral oxygen vacancies was 0.8 eV off."}, "notes": ["The remaining notes are on the crystal's structure and ground state.", "The gap of a halide in r²SCAN+rVV10 is typically 25 to 35% too narrow, by our tests."], "caution": "Some of these results are doubtful; see the notes after them.", "values": {"host_band_gap_eV": 5.41, "stable_charges": [0, -1], "further_charges_may_be_stable": true, "transition_levels": [{"charges": "0/-1", "above_valence_band_eV": 1.29, "below_conduction_band_eV": 4.12, "kind": "hole localised at the defect"}], "formation_energy_with_fermi_level_at_valence_band_top_eV": {"0": 1.85, "-1": 3.14}, "formation_energy_with_fermi_level_in_mid_gap_eV": 0.44, "growth_for_these_energies": {"favours_the_defect": "most", "chemical_potentials_from_elements_at_0_K_eV": {"Cs": -4.01}, "in_equilibrium_with": ["Cl₂ gas at 1000 K and 1 bar", "solid LiCl from the Materials Project", "solid Cs₃Sc₂Cl₉ from the Materials Project"]}, "opposite_growth": {"chemical_potentials_from_elements_at_0_K_eV": {"Cs": -1.0}, "in_equilibrium_with": ["elemental Sc", "solid CsCl from the Materials Project", "solid Cs₃Li₂Cl₅ from the Materials Project"], "adds_to_formation_energy_eV": 3.01}, "unpaired_electrons": {"0": 1, "-1": 0}, "capture_of_a_carrier": {"charge_before": 0, "captures": "electron", "zero_phonon_line_eV": 4.12, "relaxation_energy_eV": 1.79, "mean_phonon_energy_meV": 29, "huang_rhys_factor": 60.7, "classical_barrier_to_nonradiative_capture_eV": 0.76, "emission_peak_if_radiative_eV": 2.34, "emission_width_at_300_K_eV": 0.75}}, "structure": {"cell": {"a": 7.224, "c": 35.647}, "sites": [["Cs", "6c", 0, 0, 0.1261], ["Cs", "6c", 0, 0, 0.2893], ["Li", "6c", 0, 0, 0.4109], ["Sc", "3a", 0, 0, 0], ["Sc", "3b", 0, 0, 0.5], ["Cl", "18h", 0.1588, 0.8412, 0.4583], ["Cl", "18h", 0.1627, 0.8373, 0.0401]], "relaxed_in": "r²SCAN+rVV10", "starting_structure": "a measured one from the Crystallography Open Database"}, "ground_state": {"method": "r²SCAN+rVV10", "program": "our DFT code", "energy_above_hull_meV_per_atom": 0, "magnetic_order": "none"}, "notes_on_the_results": {"notes": ["Charges from +1 to −1 were calculated, in a supercell of 60 atoms whose images lie 12.5 Å apart. There, at one mean-value k-point, away from Γ, VASP relaxed six defect structures with PBEsol, and then, with r²SCAN+rVV10, the best at each charge that the defect held. A relaxation stops, often at its first step in the second functional, once it is predicted to gain under 4 meV more in the first or 8 meV in the second, and that gain is counted. One that runs out of steps may have up to 50 meV left. The size correction (after Kumagai and Oba) uses a static permittivity of 7.4 to 8.5 by axis. Of two sites it is on the one that is lowest at a charge of −1, by 0.07 eV in PBEsol. Its other charges were started only there, and on another site its levels may differ.", "Aligned by the mean electrostatic potential, HSE06's valence-band top lies 0.57 eV below r²SCAN+rVV10's, and its conduction-band bottom 0.54 eV above r²SCAN+rVV10's, whose gap is 4.31 eV with the supercell's settings. Unless it is said below, a deep level stays put while those edges move, so its depth changes by that edge's shift.", "At the level (0/−1) the hole is localised on a pair of Cl that were 3.56 Å apart. Its energy is taken from the orbital that it empties, in the distorted cell with that orbital filled, since r²SCAN would spread it out, and moves with the valence-band top from r²SCAN to HSE06. It isn't known whether the defect can turn positive, since no starting structure put a second hole into the first one's distortion.", "At a charge of −1, its 12 nearest Cl (at first 3.61 to 3.68 Å away) move about 0.05 Å outwards, and its 4 nearest Li (at first 4.34 Å away) move about 0.05 Å inwards. At a charge of 0 the defect has the localised hole. It is shared by two Cl, which close from 3.56 to 2.70 Å and hold 48% of its orbital each.", "At a charge of 0 the defect can capture an electron from the conduction-band bottom, which frees 4.12 eV. The atoms then move, by 6.5 amu^½ Å in mass-weighted distance, and give 1.79 eV to phonons, so the emission peaks at 2.34 eV. Of that relaxation, 0.34 eV is the correction for the cell's size, mostly for the ions' polarisation beyond it. The motion and its forces are only those within the cell. By the forces that set off that motion, the phonons' mean energy is 29 meV, and so the Huang–Rhys factor is 61. That makes the band 0.54 eV wide at half its height in the cold, and 0.75 eV at 300 K. The two states' parabolas cross 0.76 eV up, which is the classical barrier to capture without light. Any error in HSE06's gap passes into these energies. Stiff modes rule the phonons' mean energy, so the Huang–Rhys factor is a lower bound. The electron is taken from its band's edge, though by this method it first traps itself in this crystal, by 0.75 eV, which would lower the zero-phonon line by as much. In our tests in GaN, this method's emission peaks were 0.15 to 0.9 eV too low.", "By this method a hole also traps itself in the perfect crystal, by 0.81 eV, so no more than the rest of its depth binds it to the defect.", "Cl₂ is taken as no richer than at 1000 K and 1 bar, and all else is at 0 K. With the Fermi level less than 2.27 eV below the conduction-band bottom its energy is below zero, so it would form until it had pushed the Fermi level back.", "HSE06 often makes so wide a gap too narrow, by a few tenths of an eV or, in the widest, by over 2 eV, so levels may lie further from one edge or both than is given, and one just inside the true gap may be missed. The edges' error also passes into the formation energies of charged states, and of those with a shallow or localised carrier."]}, "run_times": {"this_property": ["Our DFT code, r²SCAN single point, 2 runs (20 atoms): 8 s (25 k-points) and 22 s (108 k-points) on 4 vCPUs (AMD EPYC).", "Our DFT code, r²SCAN single point with band energies (20 atoms, 25 k-points, bands at 26 k-points): 11 s on 16 vCPUs (AMD EPYC).", "Our DFT code, r²SCAN single point with band energies (20 atoms, 25 k-points, bands at 3 k-points): 10 s on 4 vCPUs (AMD EPYC).", "Our DFT code, HSE06 single point (20 atoms, 16 k-points): 31 s on 16 vCPUs (AMD EPYC).", "Our DFT code, r²SCAN single point with band energies (20 atoms, 32 k-points, bands at 4 k-points): 24 s on 4 vCPUs (Intel Xeon).", "Our DFT code, r²SCAN DFPT Γ-point phonons, permittivity and Born charges with their ground state (20 atoms, 25 k-points, further k-points of its own for the field's response): 31 s on 16 vCPUs (AMD EPYC).", "pydefect, finite-size charge corrections, 12 runs: 2 to 3 s each on 4 vCPUs (AMD EPYC), summing to 32 s.", "Its runs, timed or not, include those on the perfect crystal, and any on an element, but not those behind its hull of competing phases."]}}